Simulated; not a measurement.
{"formula": "Pd7SbAs2", "space_group": "I4/mmm", "property": "electric field gradients and quadrupole couplings", "method": {"name": "r²SCAN", "program": "dft", "known_error": "In our tests on 74 crystals, 83 quadrupole couplings of various elements lay typically 10% from the measured ones, and within 25% four times in five, though small ones can be far off."}, "notes": ["The gradients are for atoms at rest. Vzz is the tensor's principal value of largest size. A coupling is the size of eQVzz/h, for the isotope's tabulated quadrupole moment Q (Stone, IAEA, INDC(NDS)-0833, 2021). A site's number counts its element's sites in the structure's order.", "Spin–orbit coupling is left out, which can move the gradients at and beside Sb. In our tests it moved some heavy elements' by next to nothing, and Bi's in Bi₂Se₃ by over half."], "caution": "Some of these results are doubtful; see the notes after them.", "values": {"sites": {"Pd1": {"Vzz_1e21_V_per_m2": null}, "Pd2": {"Vzz_1e21_V_per_m2": null}, "Pd3": {"Vzz_1e21_V_per_m2": null}, "Sb": {"Vzz_1e21_V_per_m2": 1.41, "asymmetry": 0.0, "isotope": "121Sb", "quadrupole_coupling_size_MHz": 18.5, "highest_NQR_line_MHz": 5.56}, "As": {"Vzz_1e21_V_per_m2": 1.65, "asymmetry": 0.0, "Vzz_axis": "along c", "isotope": "75As", "quadrupole_coupling_size_MHz": 12.4, "highest_NQR_line_MHz": 6.22}}}, "structure": {"cell": {"a": 4.1, "c": 19.703}, "sites": [["Pd", "2a", 0, 0, 0], ["Pd", "4d", 0, 0.5, 0.25], ["Pd", "8g", 0, 0.5, 0.1011], ["Sb", "2b", 0, 0, 0.5], ["As", "4e", 0, 0, 0.1728]], "relaxed_in": "r²SCAN", "starting_structure": "a calculated one from the Alexandria database"}, "ground_state": {"method": "r²SCAN", "program": "dft", "energy_above_hull_meV_per_atom": 20, "magnetic_order": "none"}, "notes_on_the_results": {"notes": ["In 10²¹ V/m², Vzz comes out as −4.37 (asymmetry 0.00) at Pd1, +0.32 (asymmetry 0.00) at Pd2 and +1.54 (asymmetry 0.19) at Pd3. That isn't given as a value, since it's what is left of large parts that cancel, on which our codes have disagreed.", "By Löwdin's projections, As's p orbital along the axis of Vzz holds 1.19 electrons, and the two across it 1.20 each on average. These counts move charge from anions to cations, so they compare only between sites with like neighbours, and to about 0.03 electron. In our tests an imbalance of under 0.2 electron followed the gradient poorly.", "At Sb, a coarser mesh of k-points may change the gradient by up to a quarter, or by 0.04 × 10²¹ V/m² where it is small."]}, "run_times": {"this_property": ["r²SCAN single point with electric field gradients (10 atoms, 2,352 k-points): 15 s on 16 vCPUs (AMD EPYC).", "r²SCAN single point with electric field gradients (10 atoms, 1,152 k-points): 32 s on 4 vCPUs (AMD EPYC).", "r²SCAN single point (10 atoms, 576 k-points): 24 s on 4 vCPUs (AMD EPYC).", "Together these used 7.7 vCPU-minutes."]}}